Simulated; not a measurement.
{"formula": "Al", "space_group": "Fm-3m", "property": "the elastic constants, and the bulk, shear and Young's moduli", "method": {"name": "small strains, starting from the crystal as relaxed in r²SCAN+D4", "program": "our DFT code", "run_in": "r²SCAN+D4", "as_run": ["Our DFT code strained the relaxed crystal, in r²SCAN+D4."], "in_general": "The cell is strained slightly along each independent direction, its atoms are relaxed, and the elastic constants are read from the stresses, in the ground state's own method and magnetic order. The moduli are Hill's means for a dense polycrystal at 0 K. They say how a perfect crystal gives at first, and nothing of when it yields or breaks. Our DFT code, VASP or ABINIT gives the forces and stresses, and our own scripts fit the constants to them. Outside our DFT code they also relax the atoms, and they correct VASP's stress for its cutoff."}, "notes": ["Our DFT code strained the relaxed crystal, in r²SCAN+D4."], "values": {"bulk_modulus_in_GPa": 97, "shear_modulus_in_GPa": 46, "Young's_modulus_in_GPa": 120}, "structure": {"cell": {"a": 3.976}, "sites": [["Al", "4a", 0, 0, 0]], "relaxed_in": "r²SCAN+D4", "starting_structure": "a measured one from the Crystallography Open Database"}, "notes_on_the_results": {"notes": ["Elastic constants in GPa (atoms relaxed under strains of about 2%): C₁₁ = 151, C₁₂ = 70.1, C₄₄ = 50.7.", "A polycrystal, by Hill's mean: bulk modulus 96.9 GPa, shear modulus 46.2 GPa, Young's modulus 120 GPa, Poisson's ratio 0.29.", "A scan of these strained cells with the program dftd4 found no sharp step in D4."]}, "run_times": {"this_calculation": ["Our DFT code, r²SCAN+D4 relaxation in a fixed cell for the elastic constants, 2 runs (1 atom, 29×29×29 k-mesh, 1 step): 5 to 7 s each on 16 vCPUs (AMD EPYC).", "Our DFT code, r²SCAN+D4 relaxation in a fixed cell for the elastic constants (1 atom, 29×29×29 k-mesh, 1 step): 9 s on 4 vCPUs (Intel Xeon).", "dftd4, D4 dispersion coefficients under strain (1 atom): 1 s on 4 vCPUs (Intel Xeon).", "Together these used 3.9 vCPU-minutes."]}}